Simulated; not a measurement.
{"formula": "Pd2Bi5", "space_group": "C2/c", "property": "relaxed structure and formation energy", "method": {"name": "r²SCAN+rVV10", "program": "dft"}, "notes": ["A learned potential took the relaxation's first steps, and DFT finished it. No distortion of lower symmetry was looked for, except any that an order of spins or orbitals brings, so the crystal may be unstable against one.", "The values with spin–orbit coupling rest on a further run, with no atom moved. All the others leave it out. In our tests on four compounds of Pb, formation energies lay 0.12 eV per atom below measured enthalpies on average without the coupling, and 0.03 below with it.", "The hull is built from a list of measured and predicted phases of these elements, in the same method. Most of those were relaxed by a learned potential and then loosely by DFT, which in a few left the potential's cell as it was.", "In our tests the cohesive energies of 22 transition metals missed by 0.4 eV per atom on average, and a compound carries its elements' errors in proportion.", "Without spin–orbit coupling, which lowers free atoms of Tl, Pb, Bi and Po, the cohesive energy is too high.", "The states at the Fermi level are averaged over about 0.1 eV.", "A label such as Bi1 counts that element's sites, in the structure's order.", "The formation energy is relative to fcc Pd (ferromagnetic in r²SCAN+rVV10, unlike the real metal; the moments lower that metal by about 10 meV per Pd atom) and rhombohedral Bi.", "Our list of phases has no other structure of this formula, so none was compared."], "values": {"formation_energy_eV_per_atom": -0.113, "energy_above_hull_meV_per_atom": 77, "cohesive_energy_eV_per_atom": 3.2, "band_gap_eV": 0.0, "states_at_fermi_level_per_eV_per_atom": 0.45, "unenhanced_sommerfeld_coefficient_mJ_per_K2_per_mol_of_atoms": 1.06, "density_g_per_cm3": 11.58, "volume_Å3_per_atom": 25.78, "magnetic_order": "none", "formation_energy_with_spin_orbit_eV_per_atom": -0.083, "band_gap_with_spin_orbit_eV": 0.0, "states_at_fermi_level_with_spin_orbit_per_eV_per_atom": 0.4, "dimensions_of_bonding": 3, "is_polar": false, "nearest_neighbours_Å": {"Pd–Bi": 2.81}, "neighbours": {"Pd": "8 Bi at 2.81 to 3.15 Å", "Bi1": "4 Pd (2 at 2.86 and 2 at 2.98 Å) and 2 Bi at 3.25 Å", "Bi2": "3 Pd (1 at 2.81, 1 at 2.82 and 1 at 3.15 Å) and 5 Bi at 3.27 to 3.51 Å", "Bi3": "3 Pd (1 at 2.95, 1 at 2.97 and 1 at 3.09 Å) and 4 Bi at 3.25 to 3.53 Å"}, "lowest_mixture_of_other_formulas": [{"formula": "PdBi2", "space_group": "Fm-3m", "share_of_atoms": 0.857, "formation_energy_eV_per_atom": -0.222, "structure_is_from": "Alexandria"}, {"formula": "Bi", "share_of_atoms": 0.143}], "energy_above_that_mixture_meV_per_atom": 77}, "structure": {"cell": {"a": 15.358, "b": 7.015, "c": 6.823, "beta": 100.97}, "sites": [["Pd", "8f", 0.1066, 0.2398, 0.0832], ["Bi", "4e", 0, 0.9488, 0.25], ["Bi", "8f", 0.0913, 0.3765, 0.4638], ["Bi", "8f", 0.2134, 0.1004, 0.7923]], "relaxed_in": "r²SCAN+rVV10", "before_relaxation": {"source": "a calculated one from the Alexandria database", "space_group": "C2/c", "cell": {"a": 15.535, "b": 7.145, "c": 6.84, "beta": 100.46}, "sites": [["Pd", "8f", 0.1067, 0.2389, 0.0811], ["Bi", "4e", 0, 0.9541, 0.25], ["Bi", "8f", 0.0911, 0.3771, 0.466], ["Bi", "8f", 0.2156, 0.0978, 0.7925]]}}, "notes_on_the_results": {"notes": ["The PdBi₂ in the mixture lies 8 meV per atom below a measured form, which is in space group C2/m (COD 9012855).", "No lower state came from starting with parallel or opposed spins."], "on_the_method": {"known_error": "On compounds with a large volume per atom in our tests, it missed measured formation enthalpies by 0.06 eV per atom and volumes by 1.7% on average. Its competing phases and elements may have used any of our builds. Put on one zero, their energies agreed within 0.13 meV per atom in nine of ten, but about one magnetic run in fifty ended in another state."}}, "run_times": {"relaxation_and_ground_state": ["The learned potential PET-MAD, first guess at the structure, which DFT may not use (14 atoms): 15 s on 4 vCPUs (AMD EPYC).", "r²SCAN+rVV10 single point (14 atoms, 30 k-points, spin-polarised): 39 s on 4 vCPUs (Intel Xeon).", "r²SCAN+rVV10 single point, 9 runs: from 10 s (14 atoms, 96 k-points, light settings) to 37 s (28 atoms, 48 k-points, spin-polarised, light settings) on 16 vCPUs (Intel Xeon), summing to 3.0 min.", "r²SCAN+rVV10 relaxation (14 atoms, 120 k-points, 6 steps): 45 s on 16 vCPUs (Intel Xeon).", "r²SCAN+rVV10 single point with band energies (14 atoms, 135 k-points, bands at 196 k-points): 36 s on 16 vCPUs (Intel Xeon).", "r²SCAN+rVV10 single point with density of states (14 atoms, 50 k-points, 400-point k-mesh for the density of states): 17 s on 16 vCPUs (Intel Xeon).", "r²SCAN+rVV10+SOC single point with density of states (14 atoms, 50 k-points, 400-point k-mesh for the density of states): 72 s on 16 vCPUs (Intel Xeon).", "Together these used 98 vCPU-minutes."]}}